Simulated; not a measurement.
{"formula": "AgSnO(PO4)", "space_group": "C2/c", "property": "point defect", "of": {"defect": "C on O's site", "site": ["O", "8f", 0.1779, 0.4233, 0.9006]}, "method": {"name": "r²SCAN supercell at one k-point, searched from several starting structures in PBEsol, corrected for its size, and set against HSE06's band edges", "program": "VASP 6.6.1, with our DFT code for the band edges and the permittivity, and pydefect 0.10.1 for the correction", "known_error": "Twenty-four acceptors' levels were 0.26 eV from measured ones on average, and mostly too deep; formation energies were 0.5 eV off for Schottky and Frenkel pairs, nearly all in halides, and a like calculation of neutral oxygen vacancies was 0.8 eV off."}, "notes": ["The remaining notes are on the crystal's structure and ground state.", "r²SCAN puts Cu's and Ag's filled d levels too high, so such a compound's gap is typically 0.8 to 1.5 eV too narrow, and can close."], "caution": "Some of these results are doubtful; see the notes after them.", "values": {"host_band_gap_eV": 3.19, "stable_charges": [1, 0, -1, -2], "transition_levels": [{"charges": "+1/0", "above_valence_band_eV": 0.94, "below_conduction_band_eV": 2.25}, {"charges": "0/-1", "above_valence_band_eV": 2.02, "below_conduction_band_eV": 1.17}, {"charges": "-1/-2", "above_valence_band_eV": 2.94, "below_conduction_band_eV": 0.25}], "formation_energy_with_fermi_level_at_valence_band_top_eV": {"+2": 7.62, "+1": 7.45, "0": 8.38, "-1": 10.4, "-2": 13.35}, "formation_energy_with_fermi_level_in_mid_gap_eV": 8.38, "growth_for_these_energies": {"chemical_potentials_from_elements_at_0_K_eV": {"C": -2.44, "O": -0.89}, "in_equilibrium_with": ["the phases into which the crystal would decompose, in its place", "elemental Ag", "solid SnO₂ from the Materials Project", "solid Ag₃PO₄ (structure by analogy)", "solid AgSn₂(PO₄)₃ (structure by analogy)", "solid Ag₂CO₃ from the Materials Project"]}, "unpaired_electrons": {"+1": 1, "0": 2, "-1": 1, "-2": 0}, "capture_of_a_carrier": {"charge_before": -1, "captures": "hole", "zero_phonon_line_eV": 2.02, "relaxation_energy_eV": 0.68, "mean_phonon_energy_meV": 57, "huang_rhys_factor": 12.0, "classical_barrier_to_nonradiative_capture_eV": 0.65, "emission_peak_if_radiative_eV": 1.34, "emission_width_at_300_K_eV": 0.52}}, "structure": {"cell": {"a": 6.944, "b": 8.795, "c": 7.253, "beta": 116.1}, "sites": [["Ag", "4e", 0, 0.3363, 0.25], ["Sn", "4a", 0, 0, 0], ["P", "4e", 0, 0.6818, 0.25], ["O", "4e", 0, 0.0827, 0.25], ["O", "8f", 0.0905, 0.2173, 0.6317], ["O", "8f", 0.1779, 0.4233, 0.9006]], "relaxed_in": "r²SCAN", "starting_structure": "a calculated one from the Alexandria database"}, "ground_state": {"method": "r²SCAN", "program": "our DFT code", "energy_above_hull_meV_per_atom": 30, "magnetic_order": "none"}, "notes_on_the_results": {"notes": ["Charges from +2 to −2 were calculated, in a supercell of 80 atoms whose images lie 10.3 Å apart. There, at one mean-value k-point, away from Γ, VASP relaxed 18 defect structures with PBEsol, and then, with r²SCAN, the best at each charge that the defect held. A relaxation stops, often at its first step in the second functional, once it is predicted to gain under 4 meV more in the first or 8 meV in the second, and that gain is counted. One that runs out of steps may have up to 50 meV left. The size correction (after Kumagai and Oba) uses a static permittivity of 8.1 to 11.5 by axis. Of three sites it is on the one that is lowest at a charge of −2, by 0.23 and 0.50 eV in PBEsol. Its other charges were started only there, and on another site its levels may differ.", "Aligned by the mean electrostatic potential, HSE06's valence-band top lies 0.94 eV below r²SCAN's, and its conduction-band bottom 0.35 eV above r²SCAN's, whose gap is 1.91 eV with the supercell's settings. These values leave out spin–orbit coupling, which narrows the ground state's gap by 0.06 eV. Unless it is said below, a deep level stays put while those edges move, so its depth changes by that edge's shift.", "At a charge of −2, it has 1 P at 1.67 Å, 1 Sn at 2.08 Å and 2 Ag at 2.14 to 2.27 Å, where O had 1 P at 1.54 Å and 1 Sn at 2.13 Å, and lies 0.4 Å off the site, and one Ag atom has moved 0.8 Å towards the defect's site. At a charge of −1, with one unpaired electron and 75% of the atoms' spin on one C and two Ag, it has 1 P at 1.71 Å, 2 Ag at 2.13 to 2.32 Å and 1 Sn at 2.15 Å, where O had 1 P at 1.54 Å and 1 Sn at 2.13 Å, and lies 0.3 Å off the site, and one Ag atom has moved 0.9 Å towards the defect's site. At a charge of 0, with two unpaired electrons and 62% of the atoms' spin on one C and one Ag, it has 1 P at 1.74 Å, 2 Ag at 2.14 to 2.40 Å and 1 Sn at 2.21 Å, where O had 1 P at 1.54 Å and 1 Sn at 2.13 Å, and one Ag atom has moved 0.9 Å towards the defect's site. At a charge of +1, with one unpaired electron and 56% of the atoms' spin on one C and one Ag, it has 1 P at 1.77 Å, 2 Ag at 2.09 to 2.25 Å and 1 Sn at 2.32 Å, where O had 1 P at 1.54 Å and 1 Sn at 2.13 Å, and lies 0.3 Å off the site, and one Ag atom has moved 1.0 Å towards the defect's site.", "At a charge of +2 it or the atoms near it can rearrange, but the best such structure that was found misses being stable by 0.17 eV where it comes nearest: it has 1 O at 1.38 Å and 1 P at 1.74 Å, where O had 1 P at 1.54 Å and 1 Sn at 2.13 Å (of which 1 Sn is now 3.34 Å away), and lies 1.3 Å off the site.", "By these energies the crystal can't form from O₂ at 1000 K and 1 bar (−1.10 eV for O), so, of the growths that its competing phases allow, the one that needs the least of that gas is taken, whether or not it is the best. These energies put the crystal 30 meV per atom above its competing phases of other formulas, so it is taken as level with them, which narrows the chemical potentials' range or fixes them.", "At a charge of −1 the defect can capture a hole from the valence-band top, which frees 2.02 eV. The atoms then move, by 2.6 amu^½ Å in mass-weighted distance, and give 0.68 eV to phonons, so the emission peaks at 1.34 eV. Of that relaxation, 0.35 eV is the correction for the cell's size, mostly for the ions' polarisation beyond it. The motion and its forces are only those within the cell. By the forces that set off that motion, the phonons' mean energy is 57 meV, and so the Huang–Rhys factor is 12. That makes the band 0.46 eV wide at half its height in the cold, and 0.52 eV at 300 K. The two states' parabolas cross 0.65 eV up, which is the classical barrier to capture without light. Any error in HSE06's gap passes into these energies. Stiff modes rule the phonons' mean energy, so the Huang–Rhys factor is a lower bound. The hole is taken from its band's edge, though by this method it first traps itself in this crystal, by 0.87 eV, which would lower the zero-phonon line by as much. In our tests in GaN, this method's emission peaks were 0.15 to 0.9 eV too low.", "That near the conduction-band bottom, and at so high a charge, (−1/−2) may not lie in the gap at all, given the error of the correction for the cell's size.", "The level (+1/0) lies inside r²SCAN's own valence band, and would leave the gap if it moved with that edge to HSE06's. The level (−1/−2) lies inside r²SCAN's own conduction band, and would leave the gap if it moved with that edge to HSE06's. By this method, the last hole at a charge of +1 is bound hardly more deeply, if at all, than one that traps itself in the perfect crystal, which gains 0.87 eV with its self-interaction avoided. So it may belong or pass to the host, and that charge may not be stable. Each charge's spin was chosen at a k-point that splits degenerate levels, and in PBEsol unless another came close there, so a higher one may be the true one. Only the nearest neighbours are listed, so longer bonds may be left out. HSE06 often makes so wide a gap too narrow, by a few tenths of an eV or, in the widest, by over 2 eV, so levels may lie further from one edge or both than is given, and one just inside the true gap may be missed. The edges' error also passes into the formation energies of charged states, and of those with a shallow or localised carrier."]}, "run_times": {"this_property": ["Our DFT code, r²SCAN single point (16 atoms, 48 k-points): 16 s on 4 vCPUs (Intel Xeon).", "Our DFT code, HSE06 single point with band energies (16 atoms, 48 k-points, bands at 2 k-points): 29 s on 16 vCPUs (AMD EPYC).", "Our DFT code, r²SCAN single point with band energies (16 atoms, 100 k-points, bands at 4 k-points): 20 s on 4 vCPUs (Intel Xeon).", "Our DFT code, r²SCAN DFPT Γ-point phonons, permittivity and Born charges with their ground state (16 atoms, 84 k-points, further k-points of its own for the field's response): 1.9 min on 16 vCPUs (Intel Xeon).", "pydefect, finite-size charge corrections, 27 runs: 2 to 6 s each on 4 vCPUs (AMD EPYC), summing to 80 s.", "Its runs, timed or not, include those on the perfect crystal, and any on an element, but not those behind its hull of competing phases."]}}